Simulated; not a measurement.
{"formula": "C6H3KN2O4", "space_group": "Cc", "property": "infrared spectrum", "method": {"name": "r²SCAN+rVV10, from the harmonic vibrations at Γ and the Born charges, with the response to a field in r²SCAN", "program": "dft", "known_error": "In our tests of r²SCAN on 200 measured infrared and Raman lines of 41 crystals, half of the frequencies were within 1.6% and nine in ten within 7%, soft ones worst, but no intensity was compared with a measurement."}, "notes": ["By symmetry, the optical modes are 46A′ + 47A″, seen in both Raman and infrared spectra.", "Only a few kinds of bond are examined in naming a mode's motion, so it may also stretch others.", "The lines are at their harmonic, transverse frequencies. Stability away from Γ wasn't calculated. Intensities are areas, averaged over directions and for a mole of the formula as it's written. A relative one has the largest as 100. Brackets give the direction of the field that is absorbed. Only the main shares of the kinetic energy are given.", "The remaining notes are on the crystal's structure and ground state.", "The gap in r²SCAN+rVV10 is typically 20 to 30% too narrow, by our tests."], "caution": "Some of these results are doubtful; see the notes after them.", "structure": {"cell": {"a": 4.207, "b": 12.348, "c": 13.736, "beta": 91.99}, "sites": [["K", "4a", 0, -0.0004, 0], ["C", "4a", -0.0008, 0.4406, 0.7489], ["C", "4a", 0.0984, 0.2716, 0.1069], ["C", "4a", 0.1803, 0.2838, 0.8161], ["C", "4a", 0.3156, 0.216, 0.1814], ["C", "4a", 0.3964, 0.2276, 0.8904], ["C", "4a", 0.4977, 0.2753, 0.2488], ["O", "4a", 0.0656, 0.2064, 0.4429], ["O", "4a", 0.0902, 0.3714, 0.1021], ["O", "4a", 0.4045, 0.128, 0.8956], ["O", "4a", 0.4308, 0.2942, 0.5544], ["N", "4a", 0.1784, 0.3919, 0.8177], ["N", "4a", 0.3193, 0.1078, 0.1801], ["H", "4a", -0.0001, 0.4718, 0.2488], ["H", "4a", 0.244, 0.2497, 0.4975], ["H", "4a", 0.4973, 0.363, 0.2487]], "relaxed_in": "r²SCAN+rVV10", "starting_structure": "a measured one from the Crystallography Open Database"}, "values": {"infrared_active_lines": 93, "strongest_line_cm-1": 354, "its_intensity_km_per_mol": 2618, "total_intensity_km_per_mol": 15299, "highest_polar_longitudinal_frequency_cm-1": 3210, "lines": [{"frequency_cm-1": 24, "symmetry": "A′ (⊥ b)", "relative_intensity": 0, "raman_active": true, "kinetic_energy": "K 56%, O 28%"}, {"frequency_cm-1": 41, "symmetry": "A″ (∥ b)", "relative_intensity": 0, "raman_active": true, "kinetic_energy": "K 91%"}, {"frequency_cm-1": 55, "symmetry": "A″ (∥ b)", "relative_intensity": 0, "raman_active": true, "kinetic_energy": "K 46%, O 38%"}, {"frequency_cm-1": 59, "symmetry": "A′ (⊥ b)", "relative_intensity": 4, "raman_active": true, "kinetic_energy": "K 47%, O 27%"}, {"frequency_cm-1": 65, "symmetry": "A″ (∥ b)", "relative_intensity": 0, "raman_active": true, "kinetic_energy": "C 52%, N 38%"}, {"frequency_cm-1": 70, "symmetry": "A′ (⊥ b)", "relative_intensity": 9, "raman_active": true, "kinetic_energy": "K 36%, C 27%, O 20%"}, {"frequency_cm-1": 75, "symmetry": "A′ (⊥ b)", "relative_intensity": 7, "raman_active": true, "kinetic_energy": "K 32%, C 26%, O 25%"}, {"frequency_cm-1": 93, "symmetry": "A″ (∥ b)", "relative_intensity": 0, "raman_active": true, "kinetic_energy": "K 54%, O 35%"}, {"frequency_cm-1": 102, "symmetry": "A′ (⊥ b)", "relative_intensity": 0, "raman_active": true, "kinetic_energy": "O 39%, C 22%, N 20%"}, {"frequency_cm-1": 105, "symmetry": "A″ (∥ b)", "relative_intensity": 0, "raman_active": true, "kinetic_energy": "O 82%"}, {"frequency_cm-1": 117, "symmetry": "A′ (⊥ b)", "relative_intensity": 0, "raman_active": true, "kinetic_energy": "O 76%"}, {"frequency_cm-1": 129, "symmetry": "A″ (∥ b)", "relative_intensity": 0, "raman_active": true, "kinetic_energy": "O 60%, C 28%"}, {"frequency_cm-1": 131, "symmetry": "A″ (∥ b)", "relative_intensity": 0, "raman_active": true, "kinetic_energy": "O 54%, K 29%"}, {"frequency_cm-1": 139, "symmetry": "A′ (⊥ b)", "relative_intensity": 0, "raman_active": true, "kinetic_energy": "O 70%, C 23%"}, {"frequency_cm-1": 153, "symmetry": "A′ (⊥ b)", "relative_intensity": 3, "raman_active": true, "kinetic_energy": "O 74%"}, {"frequency_cm-1": 155, "symmetry": "A″ (∥ b)", "relative_intensity": 0, "raman_active": true, "kinetic_energy": "O 51%, C 38%"}, {"frequency_cm-1": 170, "symmetry": "A″ (∥ b)", "relative_intensity": 0, "raman_active": true, "kinetic_energy": "O 68%"}, {"frequency_cm-1": 178, "symmetry": "A′ (⊥ b)", "relative_intensity": 15, "raman_active": true, "kinetic_energy": "C 56%, K 16%, O 15%"}, {"frequency_cm-1": 179, "symmetry": "A″ (∥ b)", "relative_intensity": 0, "raman_active": true, "kinetic_energy": "C 39%, N 29%, O 28%"}, {"frequency_cm-1": 192, "symmetry": "A′ (⊥ b)", "relative_intensity": 4, "raman_active": true, "kinetic_energy": "K 40%, O 27%, C 25%"}, {"frequency_cm-1": 204, "symmetry": "A″ (∥ b)", "relative_intensity": 2, "raman_active": true, "kinetic_energy": "O 34%, K 29%, N 28%"}, {"frequency_cm-1": 210, "symmetry": "A″ (∥ b)", "relative_intensity": 0, "raman_active": true, "kinetic_energy": "O 37%, C 26%, N 25%"}, {"frequency_cm-1": 211, "symmetry": "A″ (∥ b)", "relative_intensity": 0, "raman_active": true, "kinetic_energy": "O 39%, C 35%, N 17%"}, {"frequency_cm-1": 218, "symmetry": "A′ (⊥ b)", "relative_intensity": 0, "raman_active": true, "kinetic_energy": "N 61%, O 25%"}, {"frequency_cm-1": 229, "symmetry": "A′ (⊥ b)", "relative_intensity": 0, "raman_active": true, "kinetic_energy": "O 84%"}, {"frequency_cm-1": 254, "symmetry": "A′ (⊥ b)", "relative_intensity": 41, "raman_active": true, "kinetic_energy": "O 57%, C 15%"}, {"frequency_cm-1": 338, "symmetry": "A″ (∥ b)", "relative_intensity": 0, "raman_active": true, "kinetic_energy": "O 66%, C 22%"}, {"frequency_cm-1": 349, "symmetry": "A″ (∥ b)", "relative_intensity": 0, "raman_active": true, "kinetic_energy": "O 43%, C 29%, N 25%"}, {"frequency_cm-1": 354, "symmetry": "A′ (⊥ b)", "relative_intensity": 100, "raman_active": true, "kinetic_energy": "C 32%, H 29%, N 20%"}, {"frequency_cm-1": 400, "symmetry": "A″ (∥ b)", "relative_intensity": 0, "raman_active": true, "kinetic_energy": "C 55%, H 28%"}, {"frequency_cm-1": 409, "symmetry": "A′ (⊥ b)", "relative_intensity": 20, "raman_active": true, "kinetic_energy": "C 47%, H 25%, N 18%"}, {"frequency_cm-1": 457, "symmetry": "A′ (⊥ b)", "relative_intensity": 55, "raman_active": true, "kinetic_energy": "O 44%, C 30%, N 16%"}, {"frequency_cm-1": 478, "symmetry": "A′ (⊥ b)", "relative_intensity": 82, "raman_active": true, "kinetic_energy": "O 38%, C 32%, N 15%"}, {"frequency_cm-1": 478, "symmetry": "A″ (∥ b)", "relative_intensity": 0, "raman_active": true, "kinetic_energy": "C 51%, O 28%, N 19%"}, {"frequency_cm-1": 504, "symmetry": "A′ (⊥ b)", "relative_intensity": 3, "raman_active": true, "kinetic_energy": "C 67%, N 22%"}, {"frequency_cm-1": 504, "symmetry": "A″ (∥ b)", "relative_intensity": 0, "raman_active": true, "kinetic_energy": "C 40%, O 36%, N 19%"}, {"frequency_cm-1": 507, "symmetry": "A″ (∥ b)", "relative_intensity": 0, "raman_active": true, "kinetic_energy": "C 47%, O 37%"}, {"frequency_cm-1": 592, "symmetry": "A′ (⊥ b)", "relative_intensity": 67, "raman_active": true, "kinetic_energy": "O 54%, C 19%, N 16%"}, {"frequency_cm-1": 649, "symmetry": "A″ (∥ b)", "relative_intensity": 0, "raman_active": true, "kinetic_energy": "O 42%, C 28%, N 26%"}, {"frequency_cm-1": 682, "symmetry": "A′ (⊥ b)", "relative_intensity": 36, "raman_active": true, "kinetic_energy": "O 47%, C 42%"}, {"frequency_cm-1": 705, "symmetry": "A′ (⊥ b)", "relative_intensity": 6, "raman_active": true, "kinetic_energy": "C 60%, N 16%"}, {"frequency_cm-1": 714, "symmetry": "A″ (∥ b)", "relative_intensity": 1, "raman_active": true, "kinetic_energy": "C 52%, O 26%, N 16%"}, {"frequency_cm-1": 717, "symmetry": "A′ (⊥ b)", "relative_intensity": 7, "raman_active": true, "kinetic_energy": "C 47%, O 27%, N 16%"}, {"frequency_cm-1": 719, "symmetry": "A″ (∥ b)", "relative_intensity": 0, "raman_active": true, "kinetic_energy": "C 65%, N 16%"}, {"frequency_cm-1": 769, "symmetry": "A′ (⊥ b)", "relative_intensity": 24, "raman_active": true, "kinetic_energy": "O 42%, C 37%"}, {"frequency_cm-1": 785, "symmetry": "A″ (∥ b)", "relative_intensity": 0, "raman_active": true, "kinetic_energy": "O 65%, C 26%"}, {"frequency_cm-1": 821, "symmetry": "A″ (∥ b)", "relative_intensity": 0, "raman_active": true, "kinetic_energy": "C 43%, O 40%"}, {"frequency_cm-1": 823, "symmetry": "A″ (∥ b)", "relative_intensity": 0, "raman_active": true, "kinetic_energy": "C 85%"}, {"frequency_cm-1": 824, "symmetry": "A′ (⊥ b)", "relative_intensity": 0, "raman_active": true, "kinetic_energy": "C 57%, H 21%, N 19%"}, {"frequency_cm-1": 826, "symmetry": "A″ (∥ b)", "relative_intensity": 0, "raman_active": true, "kinetic_energy": "C 59%, H 21%, N 17%"}, {"frequency_cm-1": 833, "symmetry": "A′ (⊥ b)", "relative_intensity": 0, "raman_active": true, "kinetic_energy": "C 90%"}, {"frequency_cm-1": 857, "symmetry": "A′ (⊥ b)", "relative_intensity": 1, "raman_active": true, "kinetic_energy": "O 64%, C 30%"}, {"frequency_cm-1": 899, "symmetry": "A′ (⊥ b)", "relative_intensity": 3, "raman_active": true, "kinetic_energy": "C 41%, O 33%, N 17%"}, {"frequency_cm-1": 916, "symmetry": "A″ (∥ b)", "relative_intensity": 0, "raman_active": true, "kinetic_energy": "C 38%, O 38%, N 16%"}, {"frequency_cm-1": 943, "symmetry": "A″ (∥ b)", "relative_intensity": 0, "raman_active": true, "kinetic_energy": "H 54%, C 45%"}, {"frequency_cm-1": 943, "symmetry": "A′ (⊥ b)", "relative_intensity": 3, "raman_active": true, "kinetic_energy": "H 55%, C 44%"}, {"frequency_cm-1": 987, "symmetry": "A″ (∥ b)", "relative_intensity": 0, "raman_active": true, "kinetic_energy": "H 69%, C 29%"}, {"frequency_cm-1": 987, "symmetry": "A′ (⊥ b)", "relative_intensity": 0, "raman_active": true, "kinetic_energy": "H 69%, C 29%"}, {"frequency_cm-1": 990, "symmetry": "A″ (∥ b)", "relative_intensity": 1, "raman_active": true, "kinetic_energy": "H 66%, O 17%"}, {"frequency_cm-1": 1010, "symmetry": "A′ (⊥ b)", "relative_intensity": 0, "raman_active": true, "kinetic_energy": "N 66%, C 31%"}, {"frequency_cm-1": 1011, "symmetry": "A″ (∥ b)", "relative_intensity": 0, "raman_active": true, "kinetic_energy": "N 64%, C 29%"}, {"frequency_cm-1": 1098, "symmetry": "A′ (⊥ b)", "relative_intensity": 0, "raman_active": true, "kinetic_energy": "H 65%, C 21%"}, {"frequency_cm-1": 1101, "symmetry": "A″ (∥ b)", "relative_intensity": 0, "raman_active": true, "kinetic_energy": "H 64%, C 22%"}, {"frequency_cm-1": 1222, "symmetry": "A″ (∥ b)", "relative_intensity": 0, "raman_active": true, "kinetic_energy": "C 78%, O 16%"}, {"frequency_cm-1": 1227, "symmetry": "A′ (⊥ b)", "relative_intensity": 0, "raman_active": true, "kinetic_energy": "C 77%, O 17%"}, {"frequency_cm-1": 1260, "symmetry": "A′ (⊥ b)", "relative_intensity": 2, "raman_active": true, "kinetic_energy": "C 63%, N 33%"}, {"frequency_cm-1": 1264, "symmetry": "A″ (∥ b)", "relative_intensity": 0, "raman_active": true, "kinetic_energy": "C 64%, N 34%"}, {"frequency_cm-1": 1288, "symmetry": "A′ (⊥ b)", "relative_intensity": 7, "raman_active": true, "kinetic_energy": "H 94%"}, {"frequency_cm-1": 1301, "symmetry": "A″ (∥ b)", "relative_intensity": 0, "raman_active": true, "kinetic_energy": "H 91%"}, {"frequency_cm-1": 1319, "symmetry": "A″ (∥ b)", "relative_intensity": 2, "raman_active": true, "kinetic_energy": "C 53%, N 29%"}, {"frequency_cm-1": 1321, "symmetry": "A′ (⊥ b)", "relative_intensity": 0, "raman_active": true, "kinetic_energy": "C 50%, N 23%, H 17%"}, {"frequency_cm-1": 1323, "symmetry": "A″ (∥ b)", "relative_intensity": 0, "raman_active": true, "kinetic_energy": "H 50%, C 35%"}, {"frequency_cm-1": 1323, "symmetry": "A′ (⊥ b)", "relative_intensity": 0, "raman_active": true, "kinetic_energy": "C 41%, H 37%"}, {"frequency_cm-1": 1396, "symmetry": "A′ (⊥ b)", "relative_intensity": 4, "raman_active": true, "kinetic_energy": "C 50%, O 30%, H 16%"}, {"frequency_cm-1": 1408, "symmetry": "A″ (∥ b)", "relative_intensity": 0, "raman_active": true, "kinetic_energy": "C 58%, O 31%"}, {"frequency_cm-1": 1426, "symmetry": "A″ (∥ b)", "relative_intensity": 0, "raman_active": true, "kinetic_energy": "C 66%, O 23%"}, {"frequency_cm-1": 1433, "symmetry": "A′ (⊥ b)", "relative_intensity": 0, "raman_active": true, "kinetic_energy": "C 75%, O 22%"}, {"frequency_cm-1": 1486, "symmetry": "A′ (⊥ b)", "relative_intensity": 0, "raman_active": true, "kinetic_energy": "H 50%, C 40%"}, {"frequency_cm-1": 1487, "symmetry": "A″ (∥ b)", "relative_intensity": 0, "raman_active": true, "kinetic_energy": "H 48%, C 42%"}, {"frequency_cm-1": 1563, "symmetry": "A′ (⊥ b)", "relative_intensity": 0, "raman_active": true, "kinetic_energy": "C 64%, N 32%"}, {"frequency_cm-1": 1564, "symmetry": "A″ (∥ b)", "relative_intensity": 11, "raman_active": true, "kinetic_energy": "C 63%, N 32%"}, {"frequency_cm-1": 1575, "symmetry": "A′ (⊥ b)", "relative_intensity": 0, "raman_active": true, "kinetic_energy": "H 74%, C 20%"}, {"frequency_cm-1": 1580, "symmetry": "A″ (∥ b)", "relative_intensity": 0, "raman_active": true, "kinetic_energy": "H 77%, C 18%"}, {"frequency_cm-1": 1606, "symmetry": "A″ (∥ b)", "relative_intensity": 0, "raman_active": true, "kinetic_energy": "C 83%"}, {"frequency_cm-1": 1607, "symmetry": "A′ (⊥ b)", "relative_intensity": 2, "raman_active": true, "kinetic_energy": "C 80%"}, {"frequency_cm-1": 1666, "symmetry": "A″ (∥ b)", "relative_intensity": 0, "raman_active": true, "kinetic_energy": "C 69%, O 30%"}, {"frequency_cm-1": 1676, "symmetry": "A′ (⊥ b)", "relative_intensity": 0, "raman_active": true, "kinetic_energy": "C 71%, O 28%"}, {"frequency_cm-1": 1749, "symmetry": "A′ (⊥ b)", "relative_intensity": 12, "raman_active": true, "kinetic_energy": "C 56%, O 24%, H 20%"}, {"frequency_cm-1": 1766, "symmetry": "A″ (∥ b)", "relative_intensity": 43, "raman_active": true, "kinetic_energy": "C 55%, O 23%, H 21%"}, {"frequency_cm-1": 3201, "symmetry": "A′ (⊥ b)", "relative_intensity": 0, "raman_active": true, "kinetic_energy": "H 92%", "motion": "stretches C–H"}, {"frequency_cm-1": 3201, "symmetry": "A″ (∥ b)", "relative_intensity": 0, "raman_active": true, "kinetic_energy": "H 92%", "motion": "stretches C–H"}, {"frequency_cm-1": 3210, "symmetry": "A′ (⊥ b)", "relative_intensity": 0, "raman_active": true, "kinetic_energy": "H 92%", "motion": "stretches C–H"}, {"frequency_cm-1": 3210, "symmetry": "A″ (∥ b)", "relative_intensity": 0, "raman_active": true, "kinetic_energy": "H 92%", "motion": "stretches C–H"}]}, "ground_state": {"method": "r²SCAN+rVV10", "program": "dft", "energy_above_hull_meV_per_atom": 185, "magnetic_order": "none"}, "notes_on_the_results": {"notes": ["The second strongest line, at 478 cm⁻¹, is 82% as strong as the strongest, so a small error could make them change places.", "The Born charges, as means over directions and each element's atoms, are 1.32 for K, 0.68 for C, −1.41 for O, −0.64 for N and 0.50 for H. A line's dipole needn't follow from the mean Born charges, since their principal values run from 1.05 to 1.64 for K, from −0.93 to 2.71 for C, from −3.17 to −0.59 for O, from −0.96 to −0.33 for N and from 0.07 to 3.24 for H.", "The lowest vibration at Γ, at 24 cm⁻¹, is too near zero to tell whether the crystal would distort.", "A proton lies in a short hydrogen bond, which harmonic vibrations describe poorly."]}, "run_times": {"this_property": ["r²SCAN+rVV10 finite-difference Γ-point phonons with their ground state (32 atoms, 48 k-points): 8.1 min on 16 vCPUs (AMD EPYC).", "r²SCAN DFPT permittivity and Born charges with their ground state (32 atoms, 48 k-points, further k-points of its own for the field's response): 21 s on 16 vCPUs (AMD EPYC).", "Together these used 2.3 vCPU-hours."]}}